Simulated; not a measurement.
{"formula": "CuAg2Zn4", "space_group": "P1", "property": "relaxed structure and formation energy", "method": {"name": "r²SCAN", "program": "dft", "known_error": "On alloys and other crystals with few anions or none in our tests, it missed measured formation enthalpies by 0.05 eV per atom and volumes by 1.5% on average. Its competing phases and elements may have used any of our builds. Put on one zero, their energies agreed within 0.13 meV per atom in nine of ten, but about one magnetic run in fifty ended in another state."}, "notes": ["A learned potential took the relaxation's first steps, and DFT finished it. No distortion of lower symmetry was looked for, except any that an order of spins or orbitals brings, so the crystal may be unstable against one.", "The hull is built from a list of measured and predicted phases of these elements, in the same method. Most of those were relaxed by a learned potential and then loosely by DFT, which in a few left the potential's cell as it was.", "In our tests the cohesive energies of 22 transition metals missed by 0.4 eV per atom on average, and a compound carries its elements' errors in proportion.", "The states at the Fermi level are averaged over about 0.1 eV.", "A label such as Cu1 counts that element's sites, in the structure's order.", "The formation energy is relative to fcc Cu, fcc Ag and hcp Zn.", "Our list of phases has no other structure of this formula, so none was compared."], "structure": {"cell": {"a": 5.446, "b": 6.521, "c": 6.786, "alpha": 113.5, "beta": 102.12, "gamma": 102.09}, "sites": [["Cu", "1a", 0, 0, 0], ["Cu", "1a", 0.3162, 0.5486, 0.8332], ["Ag", "1a", 0.2593, 0.8083, 0.2566], ["Ag", "1a", 0.4542, 0.154, 0.7222], ["Ag", "1a", 0.6804, 0.2984, 0.4366], ["Ag", "1a", 0.7637, 0.8085, 0.2765], ["Zn", "1a", 0.075, 0.733, 0.6107], ["Zn", "1a", 0.1677, 0.2676, 0.4198], ["Zn", "1a", 0.369, 0.3872, 0.1288], ["Zn", "1a", 0.5006, 0.9748, 0.0086], ["Zn", "1a", 0.572, 0.7325, 0.6072], ["Zn", "1a", 0.8335, 0.5775, 0.8725], ["Zn", "1a", 0.8798, 0.3818, 0.1372], ["Zn", "1a", 0.9561, 0.1589, 0.7207]], "relaxed_in": "r²SCAN", "before_relaxation": {"source": "a calculated one from the Alexandria database", "space_group": "P1", "cell": {"a": 5.569, "b": 6.629, "c": 6.9, "alpha": 113.33, "beta": 102.95, "gamma": 102.34}, "sites": [["Cu", "1a", 0, 0, 0], ["Cu", "1a", 0.3146, 0.5451, 0.8335], ["Ag", "1a", 0.2626, 0.8086, 0.2571], ["Ag", "1a", 0.4536, 0.1526, 0.7243], ["Ag", "1a", 0.68, 0.295, 0.4374], ["Ag", "1a", 0.7661, 0.8057, 0.2759], ["Zn", "1a", 0.0744, 0.731, 0.6128], ["Zn", "1a", 0.167, 0.2624, 0.4198], ["Zn", "1a", 0.3695, 0.3877, 0.1311], ["Zn", "1a", 0.5039, 0.9727, 0.0094], ["Zn", "1a", 0.569, 0.729, 0.6061], ["Zn", "1a", 0.832, 0.5761, 0.8733], ["Zn", "1a", 0.8826, 0.3829, 0.1414], ["Zn", "1a", 0.9544, 0.1561, 0.7199]]}}, "values": {"formation_energy_eV_per_atom": -0.029, "energy_above_hull_meV_per_atom": 50, "cohesive_energy_eV_per_atom": 2.25, "band_gap_eV": 0.0, "states_at_fermi_level_per_eV_per_atom": 0.24, "unenhanced_sommerfeld_coefficient_mJ_per_K2_per_mol_of_atoms": 0.56, "density_g_per_cm3": 8.8, "volume_Å3_per_atom": 14.58, "magnetic_order": "none", "dimensions_of_bonding": 3, "is_polar": true, "nearest_neighbours_Å": {"Cu–Zn": 2.42, "Zn–Zn": 2.59, "Ag–Zn": 2.61}, "neighbours": {"Cu1": "9 Zn at 2.43 to 2.76 Å and 2 Ag at 2.83 and 2.99 Å", "Cu2": "8 Zn at 2.42 to 2.73 Å and 3 Ag (1 at 2.69, 1 at 2.82 and 1 at 3.00 Å)", "Ag1": "7 Zn at 2.70 to 2.96 Å, 4 Ag at 2.72 to 3.10 Å and 2 Cu at 2.82 and 2.83 Å", "Ag2": "9 Zn at 2.63 to 2.83 Å, 1 Cu at 2.69 Å and 2 Ag at 2.85 Å [anticuboctahedron]", "Ag3": "9 Zn at 2.61 to 2.84 Å and 3 Ag (1 at 2.85 and 2 at 3.10 Å)", "Ag4": "8 Zn at 2.70 to 2.96 Å, 3 Ag (1 at 2.72, 1 at 2.73 and 1 at 3.10 Å) and 2 Cu at 2.99 and 3.00 Å", "Zn1": "2 Cu at 2.59 and 2.69 Å, 7 Zn at 2.71 to 2.99 Å and 4 Ag at 2.77 to 2.96 Å", "Zn2": "2 Cu at 2.49 and 2.50 Å, 5 Zn at 2.66 to 2.99 Å and 5 Ag at 2.73 to 2.96 Å [cuboctahedron]", "Zn3 and Zn8": "2 Cu at 2.49 to 2.60 Å, 6 Zn at 2.67 to 2.91 Å and 4 Ag at 2.72 to 2.77 Å [anticuboctahedron]", "Zn4": "3 Cu (1 at 2.42, 1 at 2.70 and 1 at 2.76 Å), 4 Ag (2 at 2.63, 1 at 2.74 and 1 at 2.77 Å) and 4 Zn at 2.68 to 2.78 Å", "Zn5": "7 Zn at 2.70 to 2.93 Å, 2 Cu at 2.72 and 2.75 Å and 4 Ag at 2.80 to 2.90 Å", "Zn6": "3 Cu (1 at 2.43 and 2 at 2.73 Å), 4 Zn (1 at 2.59, 1 at 2.70 and 2 at 2.79 Å) and 4 Ag (1 at 2.61, 2 at 2.70 and 1 at 2.72 Å)", "Zn7": "1 Cu at 2.57 Å, 7 Zn at 2.59 to 2.89 Å and 4 Ag at 2.68 to 2.83 Å [anticuboctahedron]"}, "shortest_distances_of_other_pairs_Å": {"Cu–Cu": 3.63}, "lowest_mixture_of_other_formulas": [{"formula": "Ag6Zn7", "space_group": "R-3m", "share_of_atoms": 0.619, "formation_energy_eV_per_atom": -0.052, "structure_is_from": "Alexandria"}, {"formula": "Cu5Zn8", "space_group": "I-43m", "share_of_atoms": 0.318, "formation_energy_eV_per_atom": -0.126, "structure_is_from": "the Materials Project"}, {"formula": "Cu17Zn35", "space_group": "P1", "share_of_atoms": 0.064, "formation_energy_eV_per_atom": -0.115, "structure_is_from": "the Materials Project"}], "energy_above_that_mixture_meV_per_atom": 50}, "notes_on_the_results": {"notes": ["No lower state came from starting with parallel spins."]}, "run_times": {"relaxation_and_ground_state": ["The learned potential PET-MAD, first guess at the structure, which DFT may not use (14 atoms): 9 s on 4 vCPUs (Intel Xeon).", "r²SCAN single point (14 atoms, 48 k-points, spin-polarised): 30 s on 4 vCPUs (AMD EPYC).", "r²SCAN single point, 4 runs (14 atoms): from 9 s (175 k-points, light settings) to 37 s (175 k-points, spin-polarised, light settings) on 16 vCPUs, summing to 1.7 min.", "r²SCAN relaxation, 2 runs (14 atoms, 5 steps): 29 s (210 k-points) and 54 s (490 k-points) on 16 vCPUs (AMD EPYC).", "r²SCAN single point with band energies (14 atoms, 240 k-points, bands at 574 k-points): 94 s on 16 vCPUs (Intel Xeon).", "Together these used 77 vCPU-minutes."]}}